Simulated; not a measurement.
{"formula": "Ba2CoSbO6", "space_group": "C2/m", "property": "Mössbauer parameters", "of": {"nucleus": "121Sb"}, "method": {"name": "r²SCAN", "program": "dft", "known_error": "In our tests its isomer shifts missed 16 measured ones by 0.5 mm/s on average, and its quadrupole couplings missed 83 measured ones of various elements, three of them Sb's, by 10% in the median."}, "notes": ["The parameters are for atoms at rest. Velocities are for the γ ray of 37.13 keV. They are calculated without the U, on the structure and in the magnetic order that r²SCAN+U gave. The coupling is eQVzz, for the ground level's tabulated quadrupole moment Q of −543 mb (Stone, IAEA, INDC(NDS)-0833, 2021).", "The hyperfine field rests on the calculated magnetic order, leaves out its orbital and dipolar parts, and isn't given as a value. At Sb in Pd₂MnSb it was 15% too large (Phys. Rev. C 13, OSTI 7362589).", "The isomer shift is against InSb, from the density at the nucleus by a straight line that is fitted to the measured shifts of 16 sites. In our tests that line put InSb itself at +0.47 mm/s, and not at zero. How well it ranks similar crystals hasn't been tested.", "Spin–orbit coupling is left out, which can move the gradients at and beside Sb. In our tests it moved some heavy elements' by next to nothing, and Bi's in Bi₂Se₃ by over half.", "The gradients are those of the magnetic state, whose order, uneven filling of the orbitals or slight distortion can give a site a gradient or an asymmetry that the structure's symmetry forbids.", "The remaining notes are on the crystal's structure and ground state.", "In our tests on oxides, the gap in r²SCAN with a U missed measured ones by 0.5 eV on average, and was about as often too wide as too narrow.", "r²SCAN+U can choose the wrong magnetic order, or give one to a crystal that really has none."], "caution": "The crystal's structure or ground state is in some doubt; see the notes after the results.", "structure": {"cell": {"a": 9.926, "b": 5.833, "c": 10.168, "beta": 110.03}, "sites": [["Ba", "4i", 0.1295, 0, 0.396], ["Ba", "4i", 0.2921, 0, 0.8597], ["Co", "2a", 0, 0, 0], ["Co", "2d", 0, 0.5, 0.5], ["Sb", "4i", 0.4038, 0, 0.2288], ["O", "4i", 0.1916, 0, 0.1287], ["O", "4i", 0.3956, 0, 0.6302], ["O", "8j", 0.0584, 0.2552, 0.8845], ["O", "8j", 0.1207, 0.278, 0.6285]], "relaxed_in": "r²SCAN+U (U = 2.3 eV on Co)", "starting_structure": "a guess, made by putting other elements into another crystal's structure, and relaxing or resizing it with learned potentials"}, "values": {"sites": {"Sb": {"isomer_shift_mm_per_s": 7.54, "quadrupole_coupling_mm_per_s": -2.2, "Vzz_1e21_V_per_m2": 5.01, "asymmetry": 0.18, "Vzz_axis": "towards a neighbouring O", "contact_hyperfine_field_T": null}}}, "ground_state": {"method": "r²SCAN+U", "program": "dft", "energy_above_hull_meV_per_atom": 0, "magnetic_order": "antiferromagnetic"}, "notes_on_the_results": {"notes": ["At Sb the calculation gives a contact hyperfine field of size 10.7 T.", "By Löwdin's projections, Sb's valence shell holds 0.96 s and 1.83 p electrons, of which the p orbital along the axis of Vzz holds 0.61 electrons, and the two across it 0.61 each on average. These counts move charge from anions to cations, so they compare only between sites with like neighbours, and to about 0.03 electron. In our tests an imbalance of under 0.2 electron followed the gradient poorly. In a few test crystals an s electron was worth about −19 mm/s of shift, and a p electron +1.", "The remaining notes are on the crystal's structure and ground state.", "The electrons with a U may settle in several states, and this is the lowest that a search found in this cell.", "In r²SCAN+U, a start with 1 of a cell's 2 Co atoms switched from high to low spin, beside the 1 that is at low spin in the ground state too, relaxes to about 500 meV per switched Co above the ground state.", "In r²SCAN+U, the closest state found with a higher spin on some of its Co lies 727 meV per such Co above the ground state. The balance between spin states depends strongly on the U, so the real crystal may be in another.", "Its competing phases had fewer starts in their searches, so one with Co may have a lower state too, which would raise the energy above the hull."]}, "run_times": {"this_property": ["r²SCAN single point, 3 runs (40 atoms, spin-polarised): from 6.8 min (16 k-points) to 13 min (80 k-points) on 4 vCPUs (Intel Xeon), summing to 30 min.", "r²SCAN single point with electric field gradients (40 atoms, 80 k-points, spin-polarised): 7.0 min on 4 vCPUs (Intel Xeon).", "Together these used 2.5 vCPU-hours."]}}